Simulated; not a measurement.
{"subject": "Diffusion of one Ag adatom on monolayer WS₂ under 3% of biaxial tension", "series": ["Adatoms on monolayer WS₂ under 3% of biaxial tension, in which the adatom changes", "Ag adatoms on monolayer WS₂, under strain, in which the biaxial strain changes"], "substrate": "The cell has W₁₆S₃₂ and one adatom, in 13.06 × 13.06 Å at 60°, and is 18.6 Å high. The sheet is free-standing, with no atom held, and its unstrained r²SCAN+rVV10 lattice constant is 3.170 Å. The clean slab was relaxed in each semilocal method, also from one random shake, which found nothing lower by over 0.02 eV.", "method": {"r²SCAN+rVV10": "Plane-wave PAW in the DFT code, with a cutoff of 450 eV (the middle of a smooth one), 2 × 2 k-points centred on Γ, Gaussian smearing of 0.01 eV extrapolated to zero, and a dipole correction. Spin is collinear, with a free moment. Each site and saddle is converged to 0.03 eV/Å on DFT's own forces, and each saddle's DFT curvature along its path is negative or nearly zero, unless a doubt says otherwise. Forces had an SCF tolerance of 1e-6 eV an atom, which is looser than the default. Each energy had the default, and the program's search for lower electronic states.", "rev-vdW-DF2": "Converged in the same way at its own lattice constant (+0.1%), with a cutoff of 420 eV. Its points began at r²SCAN+rVV10's, and it had no search of its own for other sites or paths.", "PBEsol": "Converged in the same way at its own lattice constant (-0.8%), with a cutoff of 420 eV. Its points began at r²SCAN+rVV10's, and it had no search of its own for other sites or paths.", "HSE06+D3(BJ)": "Single points on r²SCAN+rVV10's structures, at 420 eV, with the search for lower electronic states. D3 has its published weights, under which its coefficients can jump along a path, so the barriers are HSE06's without it. Only each route's highest saddle was repeated.", "search": "The learned potential PET-MAD-S v1.6.0 and then PET-OMat-S v1.0.0, corrected to this case's 23 r²SCAN+rVV10 points, proposed the structures. From 6 unlike places it found 2 sites and traced 2 paths between sites. Exchange with the surface's atoms isn't covered. Every energy here is DFT's, but which sites a saddle joins, and the stability of each point in other directions, rest on that corrected potential.", "left_out": "The energies have no zero-point or thermal part, and no spin–orbit coupling. The cell is neutral, and the surface has no defects but those named."}, "known_errors": ["Against 87 measured barriers on flat faces, mostly of metals, r²SCAN+rVV10's median error is 26% (0.08 eV), more often too high than too low, which misses our mark of 20%. Between cases that share an adatom or a substrate and differ by over 0.1 eV, it has the right order in 169 of 186 pairs, with a mean error of 47% of the mean difference. The measurements have errors too, and those of different laboratories sometimes differ severalfold. Only 9 of them aren't on metals (Ge(001), Si(001), TiO2(110), graphene), and there the median error is 31% (0.09 eV), or 26% in PBEsol.", "Against 26 measured adsorption energies of metal atoms, nearly all on metals, r²SCAN+rVV10's median error is 26% (0.53 eV; always guessing the measured median gives 15%), and it binds too strongly in 21. That misses our mark of 10%.", "A harder search from other starts, begun on another potential, was made for 10 random cases of this sort. It changed 1 of 8 barriers by over 0.03 eV (+0.03 eV), and 1 more had a value in only one of the searches. Rearranged structures are only met by chance, and it met one over 0.1 eV below the usual search's lowest in none of those cases. In one its lowest site was 0.4 eV (15%) higher.", "In 5 random cases on sheets, a wider cell changed barriers by a mean of 0.01 eV (2% of their mean size) and at most 0.02 eV, and adsorption energies by a mean of 0.03 eV (1% of their mean size) and at most 0.08 eV. In 1 case the larger cell gave no barrier."], "meanings": "An adsorption energy is from the clean slab and the free atom, and is negative where the atom binds. A barrier for hopping is the highest saddle on the lowest route that was found from the adatom's lowest site to a copy of it, less that site's energy. A structure counts as rearranged, and not as a site, if an atom of the slab has left its place, or if the adatom lies over 2 Å below where it would touch the slab from above (by covalent radii).", "energies_eV": {"barrier for hopping, in the easiest direction": {"r²SCAN+rVV10": 0.064, "rev-vdW-DF2": 0.057, "PBEsol": 0.072, "HSE06": 0.045}, "adsorption energy": {"r²SCAN+rVV10": -0.723, "rev-vdW-DF2": -0.591, "PBEsol": -0.693, "HSE06+D3(BJ)": -0.716}}, "agreement_between_methods": ["The barrier for hopping spans 0.027 eV among these 4 methods, or 45% of their mean size.", "The adsorption energy spans 0.132 eV among these 4 methods, or 19% of their mean size.", "They agree on the sign of each energy that more than one of them gives."], "rates_per_second": {"about": "At 25, 100, 250 and 400 °C, for crossing one copy of that saddle from the site that its barrier counts from, by transition-state theory with no tunnelling or recrossing. Every method takes r²SCAN+rVV10's prefactors, which treat the adatom alone, on a held slab, as a quantum harmonic oscillator. The prefactors haven't been checked against measurements, and an error of 0.1 eV in a barrier changes a rate 49-fold at 25 °C and 5.6-fold at 400 °C.", "hopping, in the easiest direction": {"prefactor": "8.5e11, 8.5e11, 8.5e11, 8.5e11 (from vibrations of 0.9, 0.9 and 2.2 THz at the site, and 1.1 and 2.1 THz across the saddle)", "note": "The barrier is under 3 kT from 25 °C in r²SCAN+rVV10, rev-vdW-DF2, PBEsol and HSE06. The motion is then no longer by separate hops, and the rate is only a scale.", "r²SCAN+rVV10": "7.1e10, 1.2e11, 2.1e11, 2.8e11", "rev-vdW-DF2": "9.3e10, 1.4e11, 2.4e11, 3.2e11", "PBEsol": "5.2e10, 9.1e10, 1.7e11, 2.5e11", "HSE06": "1.5e11, 2.1e11, 3.1e11, 3.9e11", "fastest_over_slowest": "2.9, 2.3, 1.8, 1.6"}}, "routes_in_r²SCAN+rVV10": {"barrier for hopping, in the easiest direction": "Routes of this height span the whole plane. On the corrected potential one of them has 2 moves, of 1.9 and 1.9 Å, and advances by (-1.6, -2.8) Å."}, "sites_and_saddles_in_r²SCAN+rVV10": {"lowest site": {"place": "a hexagon's centre", "nearest_neighbours_A": "3 S at 2.77", "height_over_the_clean_slab's_outermost_atom_A": 2.05, "most_displaced_atom_of_the_slab": "S, by 0.02 Å", "adatom's_Bader_charge_e": 0.22, "adatom's_Hirshfeld_moment_muB": 0.5, "cell's_moment_muB": 1.0, "highest_filled_and_lowest_empty_level_at_the_sampled_k_points_from_the_vacuum_eV": {"r²SCAN+rVV10": [-4.35, -4.09], "HSE06+D3(BJ)": [-4.27, -3.86]}, "atoms_around_the_adatom_A": "Ag 0.00 0.00 0.00; S 0.00 1.88 -2.03; S 1.62 -0.94 -2.03; S -1.63 -0.94 -2.03; W 1.63 0.94 -3.57; W -1.63 0.94 -3.57; W 0.00 -1.88 -3.57"}, "saddle of the hop": {"energy_over_the_lowest_site_eV": 0.064, "place": "0.6 Å from the site above W", "nearest_neighbours_A": "2 S at 2.69, 1 S at 3.26, 1 W at 3.70", "height_over_the_clean_slab's_outermost_atom_A": 2.11, "most_displaced_atom_of_the_slab": "S, by 0.01 Å", "adatom's_Bader_charge_e": 0.19, "adatom's_Hirshfeld_moment_muB": 0.56, "cell's_moment_muB": 1.0, "highest_filled_and_lowest_empty_level_at_the_sampled_k_points_from_the_vacuum_eV": {"r²SCAN+rVV10": [-4.4, -4.16], "HSE06+D3(BJ)": [-4.31, -3.93]}, "adatom's_rough_share_of_the_motion_along_the_path": 0.98, "atoms_around_the_adatom_A": "Ag 0.00 0.00 0.00; S -1.63 0.34 -2.11; S 1.63 0.34 -2.11; S 0.00 -2.49 -2.10; W 0.00 -0.61 -3.65; S 0.00 3.16 -2.11"}, "other site 1": {"energy_over_the_lowest_site_eV": 0.053, "place": "the site above W", "nearest_neighbours_A": "3 S at 2.77, 1 W at 3.58", "height_over_the_clean_slab's_outermost_atom_A": 2.04, "most_displaced_atom_of_the_slab": "W, by 0.01 Å", "adatom's_Bader_charge_e": 0.2, "adatom's_Hirshfeld_moment_muB": 0.54, "cell's_moment_muB": 1.0, "highest_filled_and_lowest_empty_level_at_the_sampled_k_points_from_the_vacuum_eV": {"r²SCAN+rVV10": [-4.38, -4.17]}, "atoms_around_the_adatom_A": "Ag 0.00 0.00 0.00; S -1.63 0.94 -2.03; S 0.00 -1.88 -2.03; S 1.63 0.94 -2.03; W 0.00 0.00 -3.58; S -3.27 -1.89 -2.04; S 0.00 3.77 -2.04; S 3.27 -1.89 -2.04"}}, "clean_surface": {"band_edges_on_a_Γ_centred_3x3_mesh_from_the_vacuum_eV": {"r²SCAN+rVV10": [-5.75, -4.52], "HSE06+D3(BJ)": [-5.95, -4.36]}, "the_same_at_the_k_points_of_the_adatom's_runs,_which_can_miss_the_edges": {"r²SCAN+rVV10": [-5.75, -4.23], "HSE06+D3(BJ)": [-5.95, -4.04]}}, "free_atom": {"moment_muB": {"r²SCAN+rVV10": 1.0, "rev-vdW-DF2": 1.0, "PBEsol": 1.0, "HSE06+D3(BJ)": 1.0}}, "run_times": ["r²SCAN+rVV10 scan of a sheet's lattice constant in the DFT code (3 atoms): 13 s on 8 vCPUs (AMD EPYC).", "r²SCAN+rVV10 relaxation of a clean slab (48 atoms): 110 s on 16 vCPUs (AMD EPYC).", "search for sites and paths on the learned potential PET-MAD-S v1.6.0 (49 atoms): 92 s on 8 vCPUs (Intel Xeon).", "r²SCAN+rVV10 single points that steer the search in the DFT code, 4 runs (49 atoms): 12 to 18 s each on one H100.", "search for sites and paths on the learned potential PET-OMat-S v1.0.0, corrected to the DFT points so far, 3 runs (49 atoms): 54 to 136 s each on 8 vCPUs (AMD EPYC, Intel Xeon).", "r²SCAN+rVV10 points that settle a minimum, and its search for lower states, in the DFT code, 2 runs (49 atoms): 33 to 37 s each on one H100.", "r²SCAN+rVV10 points that settle a saddle, and its search for lower states, in the DFT code (49 atoms): 61 s on one H100.", "r²SCAN+rVV10 single point of a clean slab, with the search for lower states, in the DFT code (48 atoms): 198 s on 16 vCPUs (Intel Xeon).", "r²SCAN+rVV10 states of a free atom in the DFT code (1 atoms): 28 s on 8 vCPUs (AMD EPYC).", "r²SCAN+rVV10 single point of a clean slab, for its band edges, in the DFT code (48 atoms): 8 s on one H100.", "r²SCAN+rVV10 single points for the adatom's vibrations in the DFT code, 2 runs (49 atoms): 19 to 31 s each on one H100.", "rev-vdW-DF2 scan of a sheet's lattice constant in the DFT code (3 atoms): 23 s on 8 vCPUs (AMD EPYC).", "rev-vdW-DF2 relaxation of a clean slab, 2 runs (48 atoms): 14 to 92 s each on 16 vCPUs (AMD EPYC, AMD EPYC 9755).", "rev-vdW-DF2 single point of a clean slab, with the search for lower states, in the DFT code (48 atoms): 46 s on 16 vCPUs (AMD EPYC).", "rev-vdW-DF2 states of a free atom in the DFT code (1 atoms): 23 s on 8 vCPUs (AMD EPYC).", "rev-vdW-DF2 points that settle a minimum, and its search for lower states, in the DFT code, 2 runs (49 atoms): 33 to 74 s each on one H100.", "rev-vdW-DF2 points that settle a saddle, and its search for lower states, in the DFT code (49 atoms): 32 s on one H100.", "PBEsol scan of a sheet's lattice constant in the DFT code (3 atoms): 12 s on 8 vCPUs (AMD EPYC).", "PBEsol relaxation of a clean slab, 2 runs (48 atoms): 10 to 62 s each on 16 vCPUs (AMD EPYC, AMD EPYC 9755).", "PBEsol single point of a clean slab, with the search for lower states, in the DFT code (48 atoms): 61 s on 16 vCPUs (Intel Xeon).", "PBEsol states of a free atom in the DFT code (1 atoms): 9 s on 8 vCPUs (AMD EPYC).", "PBEsol points that settle a minimum, and its search for lower states, in the DFT code, 2 runs (49 atoms): 20 to 23 s each on one H100.", "PBEsol points that settle a saddle, and its search for lower states, in the DFT code (49 atoms): 41 s on one H100.", "HSE06+D3(BJ) single point of a clean slab, with the search for lower states, in the DFT code (48 atoms): 33 s on one H100.", "HSE06+D3(BJ) states of a free atom in the DFT code (1 atoms): 20 s on 8 vCPUs (AMD EPYC).", "HSE06+D3(BJ) single point of a clean slab, for its band edges, in the DFT code (48 atoms): 16 s on one H100.", "HSE06+D3(BJ) single points, with the search for lower states, in the DFT code (49 atoms): 47 s on one H100."]}